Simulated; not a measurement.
{"formula": "Na4LiOsO6", "space_group": "C2/m", "property": "refractive index and optical absorption", "method": {"name": "r²SCAN by independent particles, moved to HSE06's gap, without excitons, local fields, phonons or spin–orbit coupling", "program": "dft", "known_error": "We have no test on magnets, and in our tests on 54 other crystals with direct gaps over 1.2 eV, it missed the refractive index measured below the gap by 3% on average."}, "notes": ["Spin–orbit coupling, which is left out, may change the gap and this spectrum.", "The onsets share the error of HSE06's gap. In our one test on a magnet of a 4d or 5d metal HSE06's gap was about 2 eV wider than the measured one, and in 44 magnetic insulators of 3d metals it missed by 0.7 eV on average.", "The remaining notes are on the crystal's structure and ground state.", "The magnetic orders were compared without spin–orbit coupling, which is strong on Os, and can change which is lowest.", "r²SCAN can choose the wrong magnetic order, or give one to a crystal that really has none."], "caution": "Some of these results are doubtful; see the notes after them.", "values": {"refractive_index_at_long_wavelengths": 2.3, "electronic_permittivity": 5.29, "refractive_index_at_589_nm": 1.67, "refractive_index_at_589_nm_by_polarisation": {"along b": 0.94, "at 3° from a": 1.85, "nearly perpendicular to the ab plane": 2.21}, "birefringence_at_long_wavelengths": 0.256, "birefringence_at_589_nm": 1.267, "abbe_number": null, "onset_of_direct_absorption_at_1_per_μm_eV": 1.63, "onset_above_band_gap_eV": 0.09, "onset_of_direct_absorption_at_10_per_μm_eV": 1.65, "direct_absorption_at_589_nm_per_μm": 2.5, "efficiency_of_an_ideal_solar_cell_0.5_μm_thick_by_direct_absorption_percent": 21.0}, "structure": {"cell": {"a": 5.603, "b": 9.629, "c": 5.528, "beta": 114.81}, "sites": [["Na", "4g", 0, 0.3201, 0], ["Na", "4h", 0, 0.1689, 0.5], ["Li", "2a", 0, 0, 0], ["Os", "2d", 0, 0.5, 0.5], ["O", "4i", 0.3072, 0, 0.6993], ["O", "8j", 0.2318, 0.362, 0.7339]], "relaxed_in": "r²SCAN", "starting_structure": "a calculated one, made by putting other elements into a structure from the Materials Project or the Crystallography Open Database and relaxing it with the learned potential PET-OMat"}, "ground_state": {"method": "r²SCAN", "program": "dft", "energy_above_hull_meV_per_atom": 7, "magnetic_order": "antiferromagnetic"}, "notes_on_the_results": {"notes": ["Every transition is moved up by 1.22 eV, which makes the least direct gap 1.63 eV, as in HSE06. The band gap in HSE06 is 1.55 eV, and without phonons nothing is absorbed between the two.", "The transition across r²SCAN's least direct gap is weak: its Kane energy 2|p|²/m is 0.06 eV, as a mean over polarisations. No transition at that point up to 3.0 eV higher has a mean Kane energy of 1 eV. But absorption is strong just above that gap, so the transition across the least direct gap doesn't describe the edge.", "Some polarisation reaches 1 per μm at 1.63 eV, and at 1.72 eV all of them do, a spread of 0.08 eV. The first polarisation lies along b and the last perpendicular to the ab plane, 90° apart.", "Up to 9 eV, the mean ε₂, smoothed by 0.1 eV, has 5 peaks, of which the lowest in energy and the most prominent are 7.5 at 1.7 eV, 9.3 at 4.4 eV, 3.0 at 5.7 eV and 4.4 at 8.4 eV.", "Light of 589 nm lies above the direct gap, so the index there is the real part of a complex one, which we haven't tested and which can change fast with the wavelength. The mean index rises by 0.8475 from 656 to 486 nm, for an Abbe number of 0.8, which doesn't count, since the crystal absorbs at or near those wavelengths.", "The mean indices, the absorption, its onsets and the efficiency are from n and k averaged over the three principal polarisations, whose permittivities are the eigenvalues of the complex tensor. The electronic permittivity is the mean of those eigenvalues in the static limit, and so needn't be the mean index squared. At 589 nm the three polarisations have indices of 0.94, 1.85 and 2.20, and coefficients 4πk/λ of 4.8, 0.97 and 1.7 per μm. The onsets that are given for single polarisations are for linear ones, which needn't be these. Where the polarisations differ much, a real film or powder can be far from their mean, depending on its grains' size and orientation.", "Sunlight (AM1.5G) offers 27.4 mA/cm² above the band gap of 1.55 eV, of which a film 500 nm thick on a mirror, with no reflection at its front, absorbs 18.5 by direct transitions. With only the radiative loss of a perfect absorber with that gap, a film's efficiency would be 21.0%. That is as uncertain as the absorption near the edge.", "The shift exceeds the gap that it corrects, so the strength of the absorption near the edge is uncertain. Where that absorption is strong, the index is uncertain too, even at long wavelengths. In a magnet one shift for all transitions is crude, and those within an ion's own shell, which colour many such crystals, are missing. If p, d or f levels of Os form a band edge, spin–orbit coupling mixes them, which can brighten a weak or forbidden transition, though not one that parity forbids, and can shrink the spread between polarisations.", "HSE06 can hold up moments and open a false gap in a compound of a 4d or 5d metal that is really a metal, as many ruthenates and molybdates are.", "The remaining notes are on the crystal's structure and ground state.", "Without a U, the gap in r²SCAN of a compound with moments on an open d shell can be several times too narrow."]}, "run_times": {"this_property": ["HSE06 single point with band energies (24 atoms, 30 k-points, bands at 10 k-points, spin-polarised): 34 s on 16 vCPUs (AMD EPYC).", "r²SCAN single point with independent-particle optics (24 atoms, 150 k-points, 164 bands, k·p interpolation between the k-points, spin-polarised): 33 s on 16 vCPUs (AMD EPYC).", "r²SCAN single point with independent-particle optics (24 atoms, 150 k-points, 1 k-point for the optics, 38 empty bands, spin-polarised): 66 s on 16 vCPUs (Intel Xeon).", "Together these used 35 vCPU-minutes."]}}